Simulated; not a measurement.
{"material": "amorphous Zn₅₇Sn₄₃ oxide", "family": "amorphous oxide semiconductors", "design": {"base": "Zn", "second": "Sn", "second_percent": 43, "third": null, "third_percent": 0, "fourth": null, "fourth_percent": 0}, "nominal_atomic_percent": {"O": 58.85, "Sn": 17.7, "Zn": 23.46}, "method": "One cell of this glass, which learned potentials quenched from the melt and DFT then relaxed. One cell's values scatter about the glass's. Springs kept the hot anions from pairing. So fast a quench leaves more disorder than a real glass has, and the composition may really crystallise or unmix. VASP then calculated the cells in r²SCAN+rVV10 at one k-point, without spin. A cell counts as relaxed if no force is over 0.15 eV/Å. A learned potential proposes how the ions follow a strain or a field, and directions in which it slides are pinned. That can leave one cell's modulus a fifth too high. The moduli are Voigt's averages, an upper bound. Neighbours are counted within 1.32 times the cation's usual distance to its three nearest anions, and their means are over the cations. The mean bond length averages each kind of bond's median. The formation energy is from the elements' crystals and molecules, whose runs had their own cutoff and k-meshes, with no correction. The electrons' responses are plain r²SCAN's. ε∞ is from our DFT code, by perturbation theory on a 3×3×3 mesh, with the cells as VASP had relaxed them. The ions' part of κ is VASP's, with Born charges from a finite field at one k-point. The spectrum is VASP's, of independent electrons on a 3×3×3 mesh, with the empty bands raised by HSE06's shift. Tauc's line is fitted where α is 30,000 to 200,000 per cm, and no gap is given where it ends well below the cells' lowest transitions. The index is at 633 nm, from our DFT code's ε∞, with that spectrum's dispersion.", "check_against_measurements": {"summary": "Against measurements on dense films and bulk glasses of oxides and oxynitrides, this method's mean error, and its root-mean-square error in a change, were: density 1% low and 5% (45 cases); Young's modulus 18% low and 21% (29 cases); index 1% high and 3% (34 cases); dielectric constant κ 3% low and 37% (76 cases); Tauc gap 13% low and 23% (31 cases, and 1 with no value). Over amorphous materials of all sorts, they were 1% high and 2% for 50 bond lengths, and 1% high and 13% for 53 coordination numbers. No formation energy or thermal conductivity was compared. Those cases had ε∞ from VASP's finite field at one k-point, so the index and κ with our DFT code's ε∞ haven't been compared with measurements.", "properties": {"density": {"bar": "met", "least_change_taken_as_resolved": "12%"}, "Young's modulus": {"bar": "missed, with an error in a change of 21% (23% among films), against a bar of 11% and 64% for predicting no change", "least_change_taken_as_resolved": "26%"}, "refractive index": {"bar": "missed, with an error in a change of 4.1% among films, against a bar of 3.5% and 19% for predicting no change", "least_change_taken_as_resolved": "7%"}, "dielectric constant κ": {"bar": "missed, with an error in a change of 37% (45% among films), against a bar of 15% and 90% for predicting no change", "least_change_taken_as_resolved": "57%"}, "mean bond length": {"bar": "missed, with an error in a change of 2.7% among films, against a bar of 2% and 22% for predicting no change", "least_change_taken_as_resolved": "4%"}, "mean coordination number": {"bar": "missed, with an error in a change of 13% (15% among films), against a bar of 10% and 69% for predicting no change", "least_change_taken_as_resolved": "17%"}}}, "atoms_in_the_cell": {"O": 60, "Sn": 18, "Zn": 24}, "density_g_per_cm3": 6.265, "youngs_modulus_gpa": 117.479, "mean_coordination": 5.071, "mean_bond_length_angstrom": 2.042, "formation_energy_ev_per_atom": -1.684, "static_dielectric_constant": 15.62, "refractive_index": 2.146, "bulk_modulus_gpa": 122.756, "shear_modulus_gpa": 43.819, "electronic_dielectric_constant": 4.343, "hse06_gap_between_levels_at_gamma_ev": 2.194, "failures": [], "structure_from_the_learned_potential": {"cubic_cell_side_angstrom": 10.764, "positions_angstrom": {"O": [[3.805, 8.027, 9.538], [0.875, 3.854, 8.953], [7.438, 10.213, 1.592], [1.88, 8.688, 0.824], [8.32, 5.372, 7.884], [0.699, 6.569, 10.672], [7.752, 7.968, 3.869], [10.59, 4.53, 6.4], [9.118, 1.603, 1.67], [0.934, 3.693, 1.397], [0.056, 9.073, 3.139], [7.833, 5.643, 5.45], [2.97, 8.84, 3.547], [3.702, 2.699, 8.811], [8.61, 10.55, 4.13], [1.032, 0.422, 1.467], [3.723, 2.803, 1.068], [8.69, 7.341, 9.844], [9.921, 4.375, 3.513], [2.392, 6.823, 5.157], [8.775, 4.251, 0.11], [9.595, 10.061, 6.797], [3.039, 0.907, 3.1], [1.706, 3.366, 4.454], [6.553, 0.834, 6.647], [9.971, 7.323, 4.941], [4.566, 9.329, 7.069], [2.545, 0.548, 7.804], [0.724, 1.797, 6.448], [6.369, 8.535, 9.388], [5.67, 10.184, 4.27], [5.717, 4.179, 5.383], [0.148, 1.411, 3.897], [9.401, 6.625, 1.886], [3.182, 0.174, 10.706], [3.835, 1.842, 5.503], [5.943, 3.48, 8.04], [7.242, 5.21, 2.524], [6.91, 7.728, 1.134], [7.435, 8.345, 6.861], [3.315, 5.186, 10.049], [5.157, 7.453, 4.199], [6.38, 2.089, 3.295], [6.434, 5.551, 10.042], [9.915, 9.357, 0.612], [1.466, 6.476, 2.634], [4.817, 9.417, 1.555], [0.362, 7.039, 7.383], [8.44, 2.701, 5.397], [3.999, 4.757, 3.338], [6.344, 2.211, 0.078], [0.072, 0.895, 8.981], [5.064, 0.309, 8.91], [3.068, 4.589, 6.882], [7.916, 10.495, 9.183], [1.258, 9.249, 8.863], [8.457, 2.864, 8.194], [4.053, 6.623, 1.416], [1.603, 10.07, 5.563], [5.478, 6.201, 7.47]], "Sn": [[10.41, 3.063, 5.092], [7.08, 6.835, 8.513], [8.789, 8.947, 5.35], [3.397, 6.769, 3.37], [0.261, 7.758, 1.575], [4.325, 4.702, 8.389], [6.329, 8.942, 2.835], [7.868, 5.935, 0.683], [6.435, 9.946, 7.792], [8.706, 6.077, 3.709], [3.378, 9.767, 8.767], [1.975, 1.226, 4.876], [10.017, 0.094, 2.597], [7.991, 9.159, 10.694], [4.501, 1.682, 10.363], [0.676, 10.545, 7.332], [7.365, 3.886, 6.625], [2.903, 10.017, 1.868]], "Zn": [[1.741, 2.344, 8.275], [4.258, 9.066, 5.194], [9.932, 4.096, 8.362], [1.193, 8.309, 4.671], [9.754, 3.401, 1.558], [4.015, 4.684, 1.191], [7.369, 1.106, 4.863], [2.657, 7.031, 10.668], [4.78, 1.676, 7.264], [9.603, 6.224, 6.575], [1.996, 2.125, 1.679], [5.096, 7.931, 0.222], [1.154, 4.663, 3.094], [1.321, 4.663, 10.541], [1.588, 5.771, 6.629], [0.634, 10.46, 10.434], [3.621, 3.897, 5.146], [0.121, 7.536, 9.125], [8.995, 1.118, 8.562], [7.268, 3.499, 9.718], [5.863, 6.246, 5.515], [7.188, 1.423, 1.628], [4.834, 1.151, 3.892], [5.999, 4.013, 3.433]]}}, "structure_relaxed_by_dft": {"cubic_cell_side_angstrom": 10.734, "positions_angstrom": {"O": [[3.796, 7.986, 9.5], [0.878, 3.874, 8.911], [7.437, 10.188, 1.606], [1.877, 8.658, 0.819], [8.291, 5.356, 7.874], [0.679, 6.542, 10.648], [7.742, 7.949, 3.862], [10.553, 4.516, 6.377], [9.097, 1.611, 1.666], [0.935, 3.687, 1.4], [0.048, 9.046, 3.136], [7.809, 5.624, 5.439], [2.966, 8.822, 3.546], [3.687, 2.697, 8.802], [8.596, 10.527, 4.129], [1.028, 0.421, 1.47], [3.723, 2.79, 1.088], [8.679, 7.331, 9.803], [9.89, 4.365, 3.498], [2.416, 6.794, 5.166], [8.762, 4.244, 0.081], [9.56, 10.067, 6.806], [3.027, 0.9, 3.095], [1.703, 3.349, 4.435], [6.551, 0.845, 6.638], [9.958, 7.315, 4.942], [4.558, 9.296, 7.05], [2.569, 0.543, 7.766], [0.726, 1.79, 6.435], [6.347, 8.515, 9.369], [5.672, 10.167, 4.266], [5.703, 4.153, 5.368], [0.148, 1.392, 3.889], [9.373, 6.604, 1.877], [3.16, 0.166, 10.671], [3.829, 1.828, 5.482], [5.931, 3.477, 8.023], [7.225, 5.193, 2.515], [6.895, 7.707, 1.137], [7.421, 8.331, 6.847], [3.308, 5.17, 10.028], [5.161, 7.436, 4.171], [6.359, 2.091, 3.276], [6.396, 5.552, 10.021], [9.89, 9.333, 0.6], [1.45, 6.477, 2.659], [4.811, 9.412, 1.541], [0.368, 7.015, 7.38], [8.416, 2.684, 5.356], [3.99, 4.742, 3.327], [6.325, 2.211, 0.079], [0.079, 0.909, 8.946], [5.059, 0.304, 8.901], [3.054, 4.546, 6.871], [7.893, 10.478, 9.163], [1.255, 9.214, 8.84], [8.443, 2.837, 8.135], [4.029, 6.614, 1.413], [1.586, 10.026, 5.548], [5.449, 6.194, 7.444]], "Sn": [[10.381, 3.045, 5.071], [7.053, 6.825, 8.482], [8.769, 8.934, 5.343], [3.391, 6.753, 3.365], [0.257, 7.742, 1.57], [4.316, 4.693, 8.369], [6.309, 8.913, 2.833], [7.842, 5.914, 0.679], [6.415, 9.929, 7.779], [8.687, 6.065, 3.704], [3.375, 9.733, 8.755], [1.972, 1.212, 4.866], [9.983, 0.091, 2.582], [7.969, 9.146, 10.664], [4.483, 1.676, 10.343], [0.695, 10.513, 7.322], [7.351, 3.857, 6.599], [2.892, 9.988, 1.86]], "Zn": [[1.732, 2.351, 8.244], [4.239, 9.048, 5.184], [9.888, 4.095, 8.372], [1.184, 8.258, 4.673], [9.724, 3.406, 1.558], [4.013, 4.674, 1.183], [7.326, 1.097, 4.832], [2.626, 7.006, 10.62], [4.744, 1.669, 7.246], [9.574, 6.208, 6.57], [1.989, 2.123, 1.697], [5.08, 7.89, 0.224], [1.152, 4.663, 3.094], [1.316, 4.645, 10.518], [1.572, 5.723, 6.618], [0.637, 10.453, 10.402], [3.612, 3.884, 5.13], [0.042, 7.519, 9.116], [8.98, 1.059, 8.385], [7.265, 3.455, 9.672], [5.846, 6.226, 5.496], [7.173, 1.425, 1.617], [4.815, 1.154, 3.863], [5.971, 4.008, 3.412]]}}, "run_times": ["melt and quench on the learned potential PET-MAD-S 1.6 (100 atoms): 2,194 s on 16 vCPUs (Intel Xeon).", "r²SCAN response to a field in our DFT code, 4 runs (100 to 102 atoms): 27 to 34 s each on one H100."]}